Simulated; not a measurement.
{"reaction": "[In(C₂H₄NO₂)(H₂O)₄]²⁺ + C₂H₄NO₂⁻ ⇌ [In(C₂H₄NO₂)₂(H₂O)₂]⁺ + 2 H₂O", "what": "Binding of C₂H₄NO₂⁻, to give In(III) with 2 × glycinate, at a net charge of +1", "ligand": {"name": "glycinate", "as_a_neutral_molecule": "C₂H₅NO₂", "SMILES_without_its_movable_protons,_and_with_its_donors_numbered": "[NH2:1]CC([O-:2])=[O:3]"}, "about": "An equilibrium in water at 25 °C and infinite dilution, of the sort that decides what wet etches, cleans and polishes dissolve and keep in solution. A complex here has one central atom, and is given in its lowest form found, with whatever number of bound waters that has. Ions and ligands are crossed to fill series, so many of these species would really precipitate, polymerise or react further, or form too slowly to be seen, and none of that is considered.", "series": ["Binding of C₂H₄NO₂⁻, to give M(III) with 2 × glycinate, at a net charge of +1", "Binding of L, with a charge of −1, to give In(III) with 2 × L, at a net charge of +1", "Binding of C₂H₄NO₂⁻, to give In(III) with n × glycinate, at a net charge of +3 − n"], "method": {"solvent": "There are two models of the water, both inside a continuum. The fuller one gives each solute 12 explicit outer waters, beyond any that are bound to its centre. The other has no outer waters. The continuum has no hydrogen bonds, and hydrates small or highly charged ions too weakly, so without outer waters a reaction that neutralises charge is often too favourable by many powers of ten.", "structures": "The learned potential OrbMol-v2, with a cheap continuum and corrections from DFT, searched the number of bound waters, the donors, the protons' places, the shape and the conformation. The lowest forms were then relaxed in B3LYP-D4 by PySCF, in C-PCM water with SMD's radii, with def2-SVP on H to F, def2-TZVP on heavier atoms (less the main groups' f functions), and diffuse functions on N, chalcogens and halogens. They were ranked by their free energy in ωB97M-V, the main method, less 8 kJ/mol for each bound water, which is our estimate of its gain from outer waters. The lowest was given outer waters, as were any close second and any likely form with one or two more bound waters, which may last only among outer ones. The lowest of those was then taken, by that method and the potential's vibrations, or by DFT's own where those were in doubt. It's used in every method. The model with no outer waters uses the form from which that cluster was begun, which needn't be its own lowest. Except under its clusters, a species is described below as it is with no outer waters.", "outer_waters": "The learned potential searched about 250 arrangements of the outer waters on that form, and B3LYP-D4 relaxed the whole of the likeliest cluster in which the solute keeps its protons and ligands. Its vibrations are from one-sided differences of DFT's forces, less the potential's estimate of their anharmonic error. A solute X has the chemical potential of X(H₂O)₁₂, less that of (H₂O)₁₂ at a twelfth of the liquid's concentration. One minimum so stands for the liquid's many arrangements. Bound waters may come off as it relaxes, which leaves more than 12 outer ones, and those further ones are subtracted at water's own chemical potential. The solute's conformation isn't searched again among the waters, so it may keep an inner hydrogen bond that they would really open. A free ligand, or an ion with only water's ligands, usually has the mean of two or three independent searches. Any CCSD(T) value with outer waters is ωB97M-V's, plus what CCSD(T) changes in the reaction without them, in which each proton is for this counted as H₃O⁺ less H₂O. There is none if a species has another form among the waters.", "free_energies": "All methods share the terms for nuclear motion: a rigid rotor with B3LYP-D4's unscaled harmonic vibrations, from differences of its forces, with Grimme's free-rotor entropy for modes under about 100 cm⁻¹. Small imaginary wavenumbers, which waters' nearly free turns often give, count as real. The terms include the spin's multiplicity and the symmetry number, which for a complex and its clusters is that of its donors on the nearest ideal polyhedron, halved if it's chiral and its ligand isn't. A linear complex has the whole molecule's, if that is larger. Other forms, conformers and orbital degeneracy aren't counted. Solutes are at 1 mol/L, and water is the pure liquid.", "energies": "Final energies are single points by PySCF, in the def2-TZVPD basis with density fitting, in SMD's continuum of water at 25 °C, with SMD18's radii for Br and I and at least 2 Å for each metal. Elements past Kr have def2's scalar-relativistic core potentials, and there is no other relativity, no spin–orbit coupling and no counterpoise correction. The second continuum is C-PCM, with 1.2 times the van der Waals radii (1.32 Å for H, and at least 2.4 Å for metals) and no surface tensions. The values in a vacuum are on the same structures. There most ions with two or more negative charges don't bind their last electrons, which only the basis holds in. CCSD(T) is a composite estimate of its basis limit in a vacuum, with ωB97M-V's solvation energy added: Hartree–Fock in quadruple zeta, MP2's correlation extrapolated from triple and quadruple zeta (both by PySCF), and Psi4's DLPNO-CCSD(T) less its local MP2 in triple zeta, with its normal cut-offs, but for a tight one on pairs and looser ones on triples. The bases are jun-cc-pV(n+d)Z for H, B to F and Al to Cl, cc-pwCVnZ for the d block, and aug-cc-pwCVnZ less its highest diffuse shell for the heavier p block, with core potentials from Cu on. The d block's outer cores and the heavier p block's d shells are correlated, and other cores are frozen. On 14 small reactions of ours, the local approximation was 0.014 eV (0.6% of their mean size) from canonical CCSD(T) on average, and at most 0.04 eV (3%), and bound every complex a little too weakly.", "water": "With outer waters, a water molecule's chemical potential is the step from (H₂O)₁₂ to (H₂O)₁₃, by the means of about 16 searches of each. Without them, it's that of one molecule in the continuum, at 55.34 mol/L.", "properties": "Charges, spins and Wiberg's bond orders are of ωB97M-V's orbitals in SMD, in intrinsic atomic orbitals that are built on the free atoms' Hartree–Fock orbitals. The frontier levels are that calculation's too, where the lowest empty one is often a diffuse state, and the dipole is about the centre of mass.", "tests": "Of 464 species that were searched again with twice the starts, 13 came out over 14 kJ/mol lower with outer waters, which is 2.5 powers of ten in a constant, and 13 as much higher. The largest fall was 25 kJ/mol. Of 925 searches of outer waters on ions that had several, 1 ended over 25 kJ/mol above their middle one, or the lower of two. Such a stray is left out, but wouldn't be noticed in a complex with a ligand, which nearly always has only one. In 189 reactions with no outer waters, ωB97M-V/def2-QZVPPD was 2.9 kJ/mol from the main method on average (4.2% of their free energies' mean size). In 189 reactions with no outer waters, ωB97M-V by Psi4 was 0.9 kJ/mol from the main method on average (1.3% of their free energies' mean size).", "runs": "The runs below include those on rival forms, whose warnings needn't apply to the forms that are used."}, "results": [{"model": "with 12 outer waters", "equation": "[In(C₂H₄NO₂)(H₂O)₄]²⁺ + C₂H₄NO₂⁻ ⇌ [In(C₂H₄NO₂)₂(H₂O)₂]⁺ + 2 H₂O", "known_error": "Against 553 binding constants that were measured, or follow from measured constants, ωB97M-V's values with 12 outer waters were 2.5 powers of ten off on average (50% of their mean size), with a mean error of +1.8. The other methods' average misses were: PBE0-D3(BJ) 3.3, r²SCAN-D4 2.9, CCSD(T) 2.5 (on 131). Between like-charged cases that differ only in the ion or the ligand, the 2741 changes were off by 67% of their measured mean size, and 92% of the 1754 of a power of ten or more had the right sign. Within one oxidation state, the 2708 changes were off by 67% of their measured mean size, and 92% of the 1736 of a power of ten or more had the right sign. The check of ωB97M-V, whose marks were 2 powers of ten, 50% and 85%, was missed. For the 172 with a ligand that we class, like this one, as binding by two donors, the mean error was +2.3, with a standard deviation of 1.8. For the 137 with this case's charges, the mean error was +1.3, with a standard deviation of 2.0. For the 17 with this ion, the mean error was +0.4, with a standard deviation of 2.4. For the 20 with this ligand, the mean error was +0.5, with a standard deviation of 1.9.", "scatter": "Independent searches of one solute's outer waters scatter by about 6 kJ/mol, which here is a standard deviation of about 1.5 in the value.", "log₁₀ K of binding": {"ωB97M-V": 7.2, "PBE0-D3(BJ)": 8.7, "r²SCAN-D4": 7.1, "CCSD(T)": 8.5}, "agreement": "The 4 methods agree in sign, and span 1.6, or 22% of ωB97M-V's value. They share the structures and the model of the water, whose errors aren't in that spread."}, {"model": "with no outer waters", "equation": "[In(C₂H₄NO₂)(H₂O)₄]²⁺ + C₂H₄NO₂⁻ ⇌ [In(C₂H₄NO₂)₂(H₂O)₂]⁺ + 2 H₂O", "known_error": "Against 553 binding constants that were measured, or follow from measured constants, ωB97M-V's values with no outer waters were 9.3 powers of ten off on average (185% of their mean size), with a mean error of +9.3. The other methods' average misses were: PBE0-D3(BJ) 10.0, r²SCAN-D4 10.1, LC-ωPBE-D3(BJ) 10.4, CCSD(T) 9.1 (on 188). Between like-charged cases that differ only in the ion or the ligand, the 2741 changes were off by 121% of their measured mean size, and 93% of the 1754 of a power of ten or more had the right sign. Within one oxidation state, the 2708 changes were off by 120% of their measured mean size, and 93% of the 1736 of a power of ten or more had the right sign. The check of ωB97M-V, whose marks were 2 powers of ten, 50% and 85%, was missed. For the 172 with a ligand that we class, like this one, as binding by two donors, the mean error was +9.8, with a standard deviation of 4.6. For the 137 with this case's charges, the mean error was +7.7, with a standard deviation of 4.2. For the 17 with this ion, the mean error was +11.2, with a standard deviation of 5.1. For the 20 with this ligand, the mean error was +7.0, with a standard deviation of 3.0.", "log₁₀ K of binding": {"ωB97M-V": 16.3, "PBE0-D3(BJ)": 17.1, "r²SCAN-D4": 16.4, "LC-ωPBE-D3(BJ)": 17.6, "CCSD(T)": 17.6}, "agreement": "The 5 methods agree in sign, and span 1.3, or 8% of ωB97M-V's value. They share the structures and the model of the water, whose errors aren't in that spread.", "in_another_continuum": {"ωB97M-V in C-PCM": 24.0}}], "free_energy's_parts_kJ_per_mol": {"ωB97M-V energy in a vacuum": -931.8, "ωB97M-V SMD solvation": 838.4, "B3LYP-D4 nuclear motion, with spin and symmetry": 0.2, "total with no outer waters": -93.2, "ωB97M-V change to the model with outer waters": 52.0, "total with 12 outer waters": -41.2}, "species": [{"species": "[In(C₂H₄NO₂)(H₂O)₄]²⁺", "spin": "singlet", "coordination_number": 6, "shape": "octahedral", "opposite_each_other": ["H₂O and H₂O", "H₂O and amine N of C₂H₄NO₂", "H₂O and carboxyl O of C₂H₄NO₂"], "bonds_to_the_centre": [{"donor": "carboxyl O of C₂H₄NO₂", "B3LYP-D4_lengths_Å": [2.143], "ωB97M-V_bond_orders": [0.4]}, {"donor": "amine N of C₂H₄NO₂", "B3LYP-D4_lengths_Å": [2.23], "ωB97M-V_bond_orders": [0.38]}, {"donor": "H₂O", "B3LYP-D4_lengths_Å": [2.208, 2.214, 2.237, 2.238], "ωB97M-V_bond_orders": [0.32, 0.31, 0.3, 0.3]}], "ωB97M-V_charges_e": {"In": 1.69, "C₂H₄NO₂": -0.45, "H₂O, on average": 0.19}, "most_positive_proton": {"on": "O", "ωB97M-V_charge_e": 0.449, "B3LYP-D4_bond_length_Å": 0.974}, "ωB97M-V_levels_eV": {"highest filled": -10.42, "lowest empty": -0.039}, "ωB97M-V_dipole_D": 22.48, "ωB97M-V_SMD_solvation_energy_kJ_per_mol": -1083.1, "CCSD_T1_diagnostic": 0.014, "B3LYP-D4_zero_point_energy_kJ_per_mol": 443.0, "symmetry_number": 1, "searched": {"relaxations by the learned potential": 704, "constitutions ranked by DFT": 87, "forms that DFT began to relax": 22}, "other_forms": [{"form": "[In(C₂H₄NO₂)(H₂O)₅]²⁺", "spin": "singlet", "shape": "capped trigonal prismatic", "donors": {"amine N of C₂H₄NO₂": 1, "carboxyl O of C₂H₄NO₂": 1, "H₂O": 5}, "free_energy_above_it_with_no_outer_waters_kJ_per_mol": {"ωB97M-V": 15.8, "PBE0-D3(BJ)": 21.8, "r²SCAN-D4": 12.7, "LC-ωPBE-D3(BJ)": 24.0}}, {"form": "[In(C₂H₅NO₂)(OH)(H₂O)₄]²⁺", "spin": "singlet", "shape": "octahedral", "donors": {"carboxyl O of C₂H₅NO₂": 1, "OH": 1, "H₂O": 4}, "the_ligands'_movable_protons_are_on": {"amine N": 1}, "free_energy_above_it_with_no_outer_waters_kJ_per_mol": {"ωB97M-V": 16.0, "PBE0-D3(BJ)": 15.7, "r²SCAN-D4": 6.5, "LC-ωPBE-D3(BJ)": 20.4}}], "forms_compared_with_outer_waters": {"about": "Each is from its own search, and as DFT left it. Their free energies are by ωB97M-V and the learned potential's vibrations, and are unsure by about 10 kJ/mol. ", "forms": [{"form": "[In(C₂H₄NO₂)(H₂O)₄]²⁺", "spin": "singlet", "shape": "octahedral", "donors": {"amine N of C₂H₄NO₂": 1, "carboxyl O of C₂H₄NO₂": 1, "H₂O": 4}, "free_energy_kJ_per_mol": 0}, {"form": "[In(C₂H₄NO₂)(H₂O)₅]²⁺", "spin": "singlet", "shape": "capped trigonal prismatic", "donors": {"amine N of C₂H₄NO₂": 1, "carboxyl O of C₂H₄NO₂": 1, "H₂O": 5}, "free_energy_kJ_per_mol": 19}]}, "its_clusters_with_outer_waters": [{"hydrogen_bonds_given_to_the_outer_waters": 9, "hydrogen_bonds_taken_from_them": 1, "ωB97M-V_charge_on_them_e": 0.68, "B3LYP-D4_bonds_to_the_centre_Å": {"carboxyl O of C₂H₄NO₂": [2.182], "amine N of C₂H₄NO₂": [2.25], "H₂O": [2.191, 2.196, 2.206, 2.228]}, "ωB97M-V_chemical_potential_less_that_with_no_outer_waters_kJ_per_mol": -46.2}]}, {"species": "C₂H₄NO₂⁻", "spin": "singlet", "most_positive_proton": {"on": "N", "ωB97M-V_charge_e": 0.298, "B3LYP-D4_bond_length_Å": 1.021}, "ωB97M-V_most_negative_donor's_charge_e": -0.8, "ωB97M-V_levels_eV": {"highest filled": -9.152, "lowest empty": 1.204}, "ωB97M-V_dipole_D": 8.14, "ωB97M-V_SMD_solvation_energy_kJ_per_mol": -314.9, "CCSD_T1_diagnostic": 0.0159, "B3LYP-D4_zero_point_energy_kJ_per_mol": 174.2, "symmetry_number": 1, "searched": {"relaxations by the learned potential": 132, "constitutions ranked by DFT": 1, "forms that DFT began to relax": 1}, "its_clusters_with_outer_waters": [{"hydrogen_bonds_given_to_the_outer_waters": 0, "hydrogen_bonds_taken_from_them": 6, "ωB97M-V_charge_on_them_e": -0.44, "ωB97M-V_chemical_potential_less_that_with_no_outer_waters_kJ_per_mol": -21.5}, {"hydrogen_bonds_given_to_the_outer_waters": 0, "hydrogen_bonds_taken_from_them": 6, "ωB97M-V_charge_on_them_e": -0.46, "ωB97M-V_chemical_potential_less_that_with_no_outer_waters_kJ_per_mol": -17.7}, {"hydrogen_bonds_given_to_the_outer_waters": 0, "hydrogen_bonds_taken_from_them": 5, "ωB97M-V_charge_on_them_e": -0.42, "ωB97M-V_chemical_potential_less_that_with_no_outer_waters_kJ_per_mol": -10.9}]}, {"species": "[In(C₂H₄NO₂)₂(H₂O)₂]⁺", "spin": "singlet", "coordination_number": 6, "shape": "octahedral", "opposite_each_other": ["H₂O and carboxyl O of C₂H₄NO₂", "H₂O and carboxyl O of C₂H₄NO₂", "amine N of C₂H₄NO₂ and amine N of C₂H₄NO₂"], "bonds_to_the_centre": [{"donor": "carboxyl O of C₂H₄NO₂", "B3LYP-D4_lengths_Å": [2.176, 2.177], "ωB97M-V_bond_orders": [0.37, 0.37]}, {"donor": "amine N of C₂H₄NO₂", "B3LYP-D4_lengths_Å": [2.236, 2.238], "ωB97M-V_bond_orders": [0.38, 0.38]}, {"donor": "H₂O", "B3LYP-D4_lengths_Å": [2.264, 2.265], "ωB97M-V_bond_orders": [0.28, 0.28]}], "ωB97M-V_charges_e": {"In": 1.59, "C₂H₄NO₂, on average": -0.47, "H₂O, on average": 0.17}, "most_positive_proton": {"on": "O", "ωB97M-V_charge_e": 0.442, "B3LYP-D4_bond_length_Å": 0.973}, "ωB97M-V_levels_eV": {"highest filled": -10.233, "lowest empty": 0.223}, "ωB97M-V_dipole_D": 21.74, "ωB97M-V_SMD_solvation_energy_kJ_per_mol": -498.0, "CCSD_T1_diagnostic": 0.0151, "B3LYP-D4_zero_point_energy_kJ_per_mol": 498.4, "symmetry_number": 1.0, "searched": {"relaxations by the learned potential": 792, "constitutions ranked by DFT": 96, "forms that DFT began to relax": 26}, "other_forms": [{"form": "[In(C₂H₄NO₂)₂(H₂O)₃]⁺", "spin": "singlet", "shape": "capped octahedral", "donors": {"amine N of C₂H₄NO₂": 2, "carboxyl O of C₂H₄NO₂": 2, "H₂O": 3}, "free_energy_above_it_with_no_outer_waters_kJ_per_mol": {"ωB97M-V": 17.8, "PBE0-D3(BJ)": 24.7, "r²SCAN-D4": 16.2, "LC-ωPBE-D3(BJ)": 26.2}}, {"form": "[In(C₂H₄NO₂)(C₂H₅NO₂)(OH)(H₂O)₂]⁺", "spin": "singlet", "shape": "octahedral", "donors": {"amine N of C₂H₄NO₂": 1, "carboxyl O of C₂H₄NO₂": 1, "carboxyl O of C₂H₅NO₂": 1, "H₂O": 2, "OH": 1}, "the_ligands'_movable_protons_are_on": {"amine N": 1}, "free_energy_above_it_with_no_outer_waters_kJ_per_mol": {"ωB97M-V": 19.8, "PBE0-D3(BJ)": 21.2, "r²SCAN-D4": 11.4, "LC-ωPBE-D3(BJ)": 25.1}}], "B3LYP-D4_harmonic_wavenumbers_cm⁻¹": "28 52 56 61 77 94 106 114 122 126 131 134 144 228 238 272 295 321 335 443 457 462 467 510 513 581 581 597 608 613 624 727 729 909 910 943 945 1069 1069 1092 1093 1163 1165 1316 1316 1348 1349 1377 1377 1425 1428 1574 1575 1579 1582 1648 1653 3083 3083 3147 3148 3476 3478 3543 3544 3726 3728 3802 3803", "B3LYP-D4_atoms_Å": "In 0.000 0.000 0.000; N -1.931 -1.122 0.110; C -1.894 -2.068 1.245; C -0.474 -2.416 1.709; O -0.328 -3.384 2.466; O 0.493 -1.660 1.319; H -2.051 -1.623 -0.775; H -2.727 -0.484 0.192; H -2.423 -2.999 1.002; H -2.398 -1.608 2.107; N 1.920 1.123 0.254; C 1.839 1.974 1.458; C 0.402 2.291 1.890; O 0.226 3.196 2.715; O -0.548 1.573 1.401; H 2.720 0.487 0.308; H 2.060 1.694 -0.585; H 2.379 2.920 1.313; H 2.308 1.444 2.301; O -0.684 1.322 -1.706; O 0.785 -1.232 -1.731; H -1.217 0.879 -2.389; H -1.212 2.084 -1.411; H 1.336 -0.753 -2.374; H 1.314 -1.995 -1.442", "forms_compared_with_outer_waters": {"about": "Each is from its own search, and as DFT left it. Their free energies are by ωB97M-V and the learned potential's vibrations, and are unsure by about 10 kJ/mol. ", "forms": [{"form": "[In(C₂H₄NO₂)₂(H₂O)₂]⁺", "spin": "singlet", "shape": "octahedral", "donors": {"amine N of C₂H₄NO₂": 2, "carboxyl O of C₂H₄NO₂": 2, "H₂O": 2}, "free_energy_kJ_per_mol": 0}, {"form": "[In(C₂H₄NO₂)₂(H₂O)₃]⁺", "spin": "singlet", "shape": "capped octahedral", "donors": {"amine N of C₂H₄NO₂": 2, "carboxyl O of C₂H₄NO₂": 2, "H₂O": 3}, "free_energy_kJ_per_mol": 5}]}, "its_clusters_with_outer_waters": [{"hydrogen_bonds_given_to_the_outer_waters": 7, "hydrogen_bonds_taken_from_them": 6, "ωB97M-V_charge_on_them_e": 0.18, "B3LYP-D4_bonds_to_the_centre_Å": {"carboxyl O of C₂H₄NO₂": [2.205, 2.214], "amine N of C₂H₄NO₂": [2.233, 2.235], "H₂O": [2.232, 2.239]}, "ωB97M-V_chemical_potential_less_that_with_no_outer_waters_kJ_per_mol": -28.9}], "the_first_cluster's_B3LYP-D4_atoms_Å": "In 0.000 0.000 0.000; N -1.979 -0.989 0.316; C -1.792 -2.254 1.046; C -0.542 -2.260 1.925; O -0.407 -3.180 2.750; O 0.329 -1.336 1.734; H -2.429 -1.160 -0.587; H -2.612 -0.368 0.851; H -1.670 -3.078 0.327; H -2.663 -2.486 1.676; N 2.017 0.958 0.020; C 2.122 1.929 1.119; C 0.766 2.481 1.558; O 0.735 3.519 2.238; O -0.280 1.812 1.224; H 2.761 0.245 0.072; H 2.119 1.430 -0.886; H 2.776 2.772 0.856; H 2.554 1.430 2.000; O -0.792 1.032 -1.823; O 0.699 -1.609 -1.379; H -1.151 0.320 -2.421; H -1.538 1.690 -1.661; H 1.330 -1.253 -2.075; H 1.211 -2.324 -0.900; O -3.870 0.522 1.975; H -4.768 0.458 1.617; H -3.588 1.450 1.792; O -2.731 2.911 1.281; H -2.590 3.732 1.803; H -1.832 2.494 1.300; O 2.272 -3.395 -0.206; H 2.222 -3.698 0.735; H 2.510 -4.181 -0.751; O 3.934 -1.249 0.168; H 4.851 -1.378 -0.116; H 3.448 -2.074 -0.076; O 2.248 -3.999 2.487; H 2.681 -3.146 2.713; H 1.303 -3.813 2.688; O -2.706 2.803 -1.430; H -2.815 2.925 -0.452; H -3.566 2.487 -1.748; O 2.374 -0.608 -3.170; H 2.153 0.356 -3.167; H 2.190 -0.911 -4.072; O -1.589 4.910 2.830; H -0.749 4.429 2.630; H -1.471 5.791 2.445; O 1.597 1.985 -2.832; H 1.576 2.640 -3.545; H 0.659 1.801 -2.597; O 2.922 -1.254 2.785; H 1.981 -1.213 2.506; H 3.411 -1.181 1.937; O 2.948 -5.571 -1.753; H 3.698 -5.388 -2.341; H 2.234 -5.845 -2.351; O -1.545 -1.225 -3.071; H -1.349 -1.350 -4.013; H -0.817 -1.673 -2.595"}], "run_times": ["a search by a learned potential (OrbMol-v2, with a cheap continuum), with single points by B3LYP-D4 in C-PCM water in PySCF, 4 runs (3 to 28 atoms): 18 to 749 s each on 8 vCPUs (AMD EPYC).", "relaxation of the likeliest forms by B3LYP-D4 in C-PCM water, in PySCF, 4 runs (25 to 28 atoms): 353 to 1,032 s each on 8 vCPUs (AMD EPYC, Intel Xeon).", "a search by a learned potential (OrbMol-v2, with a cheap continuum), with single points and forces by B3LYP-D4 in C-PCM water in PySCF, 2 runs (28 atoms): 560 to 812 s each on 8 vCPUs (Intel Xeon).", "relaxation of the likeliest forms by B3LYP-D4 in C-PCM water, in PySCF, 2 runs (3 to 9 atoms): 17 to 30 s each on 4 vCPUs (AMD EPYC).", "vibrations by B3LYP-D4 in C-PCM water, in PySCF, 2 runs (3 to 9 atoms): 5 to 64 s each on 4 vCPUs (AMD EPYC, Intel Xeon).", "def2-TZVPD single points in PySCF, in four functionals in SMD water, and in ωB97M-V also in C-PCM and a vacuum, 14 runs (3 to 25 atoms): 11 to 1,316 s each on 4 vCPUs (AMD EPYC, Intel Xeon).", "def2-TZVPD single points in PySCF, in four functionals in SMD water, and in ωB97M-V also in C-PCM and a vacuum, 4 runs (28 atoms): 693 to 1,022 s each on 8 vCPUs (AMD EPYC).", "vibrations by B3LYP-D4 in C-PCM water, in PySCF, 6 runs (22 to 28 atoms): 407 to 1,462 s each on 16 vCPUs (AMD EPYC, Intel Xeon).", "a search of outer waters by a learned potential (OrbMol-v2, with a cheap continuum), 7 runs (45 to 64 atoms): 724 to 1,776 s each on 32 vCPUs (AMD EPYC).", "relaxation with outer waters by B3LYP-D4 in C-PCM water, in PySCF, 5 runs (45 to 61 atoms): 525 to 1,478 s each on 16 vCPUs (AMD EPYC).", "def2-TZVPD single points in PySCF, in three functionals in SMD water, 4 runs (58 to 64 atoms): 891 to 1,349 s each on 32 vCPUs (AMD EPYC, Intel Xeon).", "vibrations with outer waters by B3LYP-D4 in C-PCM water, in PySCF, 9 runs (45 to 61 atoms): 1,414 to 2,783 s each on 32 vCPUs (AMD EPYC, Intel Xeon).", "def2-TZVPD single points in PySCF, in three functionals in SMD water, 3 runs (45 atoms): 602 to 894 s each on 16 vCPUs (AMD EPYC).", "a search by a learned potential (OrbMol-v2, with a cheap continuum), with single points and forces by B3LYP-D4 in C-PCM water in PySCF, 3 runs (31 to 34 atoms): 768 to 1,063 s each on 16 vCPUs (AMD EPYC, Intel Xeon).", "relaxation of the likeliest forms by B3LYP-D4 in C-PCM water, in PySCF, 3 runs (28 to 31 atoms): 848 to 1,233 s each on 16 vCPUs (AMD EPYC, Intel Xeon).", "relaxation with outer waters by B3LYP-D4 in C-PCM water, in PySCF, 2 runs (61 to 64 atoms): 682 to 964 s each on 32 vCPUs (AMD EPYC, Intel Xeon)."]}